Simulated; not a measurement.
{"formula": "CuMg2WO6", "space_group": "P2_1/c", "property": "band gap and magnetic moments under pressure", "method": {"name": "r²SCAN, from cells of slightly less and more volume with the shape and atoms relaxed, at 0 K", "program": "dft", "known_error": "In our tests of r²SCAN on nine mostly stiff crystals without moments, the gap's dE/d ln V was on average 1.0 eV from the measured one and its dE/dP 7 meV per GPa, though a soft crystal's error per GPa can be many times that, and those tests say nothing of a magnet's slopes."}, "notes": ["The slopes leave out spin–orbit coupling, which can change them.", "The remaining notes are on the crystal's structure and ground state.", "r²SCAN can choose the wrong magnetic order, or give one to a crystal that really has none."], "caution": "Some of these results are doubtful; see the notes after them.", "structure": {"cell": {"a": 4.986, "b": 5.105, "c": 9.578, "beta": 119.97}, "sites": [["Cu", "2a", 0, 0, 0], ["Mg", "4e", 0.2029, 0.0407, 0.7198], ["W", "2d", 0.5, 0, 0.5], ["O", "4e", 0.1464, 0.1923, 0.4634], ["O", "4e", 0.205, 0.7107, 0.3884], ["O", "4e", 0.449, 0.1223, 0.3014]], "relaxed_in": "r²SCAN", "starting_structure": "a calculated one from the Materials Project"}, "values": {"gap_slope_with_pressure_meV_per_GPa": null, "gap_slope_with_log_volume_eV": null, "least_direct_gap_slope_with_log_volume_eV": null, "log_moment_slope_with_log_volume": 0.14, "hydrostatic_bulk_modulus_GPa": 110}, "ground_state": {"method": "r²SCAN", "program": "dft", "energy_above_hull_meV_per_atom": 90, "band_gap_eV": 1.49, "band_gap_with_spin_orbit_eV": 1.48, "magnetic_order": "antiferromagnetic"}, "notes_on_the_results": {"notes": ["With 2% less and more volume (steps of 0.02 in ln V), and the shape and atoms relaxed, in the same magnetic order, the pressure changes by +2.25 and −2.15 GPa, which is a bulk modulus of 110 GPa. Each 1% of volume changes a by 0.20%, b by 0.01% and c by 0.64%, and the angles too.", "The r²SCAN gap changes by +18 meV when squeezed and by −28 meV when stretched. Those make no single slope. The squeezed side alone gives a dE/d ln V of −0.92 eV and the stretched side −1.41, and neither counts as a result.", "The least direct gap changes by +16 meV when squeezed and by −26 meV when stretched. Those make no single slope. The squeezed side alone gives a dE/d ln V of −0.80 eV and the stretched side −1.32, and neither counts as a result.", "The integral of the spin density's size, which is 0.10 μB per atom, changes by −0.29% when squeezed and by +0.26% when stretched, so d ln m/d ln V is 0.14.", "The remaining notes are on the crystal's structure and ground state.", "Without a U, the gap in r²SCAN of a compound with moments on an open d shell can be several times too narrow."]}, "run_times": {"this_property": ["r²SCAN relaxation in a fixed cell, 7 runs (40 atoms, 96 k-points, spin-polarised): from 62 s (4 steps) to 1.8 min (5 steps) on 16 vCPUs, summing to 10 min.", "r²SCAN single point with band energies, 3 runs (40 atoms, 96 k-points, spin-polarised): from 40 s (bands at 37 k-points) to 46 s (bands at 38 k-points) on 16 vCPUs (AMD EPYC), summing to 2.1 min.", "Together these used 3.3 vCPU-hours."]}}